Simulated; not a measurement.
{"material": "amorphous SiO₂/largely crystalline HfO₂ with an oxide layer of 50% Ca and 50% Sc", "family": "dipole layers between amorphous silica and largely crystalline hafnia", "design": {"dopant": "Sc", "codopant": "Ca", "share": 50}, "added_cations_1e14_per_cm2": {"Ca": 3.63, "Sc": 3.63}, "method": "Learned potentials made this structure. NEP89 quenched the two films, and PET-MAD relaxed them, and then, with every mass set to 25 u, melted the middle of the stack at 5000 K, held it at 3200 K for 4.5 ps, cooled it to 1400 K in 9 ps and then to 100 K, and relaxed it. r²SCAN at 500 eV (PAW, Γ point, dipole correction) then relaxed it for up to 12 steps, towards 0.12 eV/Å. Atoms tagged 0 stayed where the potentials put them, and those tagged 2 moved as one body. The undoped stacks' and crystalline oxides' values were calculated beforehand in the DFT code, with the same PAW files. A threshold shift is the vacuum step of a blank, which is the same stack with a layer of HfO₂, less this stack's.", "check_against_measurements": "This method missed its check: for six elements, differences between mean shifts were 0.32 V off, where 0.25 was allowed and predicting no change gives 0.44. That supports a large change's direction, and not its size. The other quantities are unchecked. No measured shift was compared for Ca. Measured with Sc alone, in other stacks: −0.05 V for a whole film of its oxide, with fixed charge taken out (Adachi et al., ECS Transactions 11(4), 157, 2007).", "limits": "There is no silicon channel, gate metal or fixed charge, and the layer was put at the interface by hand. The potentials have no explicit long-range electrostatics. PET-MAD's energies favour large dipoles more than r²SCAN's do, so it probably exaggerates differences between layers. The slab's free faces can set its gap. The melt's height is fixed by an assumed volume for each oxide, which the added thickness mostly repeats.", "note": "This is one small glass. Its step scatters from glass to glass by 0.6 to 1.2 V, depending on the layer, so only the mean of many is a prediction. A state's shares are as the DFT code divides it among the atoms, and another division would give other shares.", "zero_of_the_shifts": "The blank only adds HfO₂ to HfO₂, which should shift nothing, yet its vacuum step lies 0.26 ± 0.05 V from that of the stack with no layer, for an unknown cause. So the zero of these shifts is unsure by about that much, and those from the blank were mostly more negative than the measured ones.", "threshold_shift_of_all_cells_V": {"mean": -0.496, "standard_error": 0.076, "cells": 128, "mean_from_the_stack_with_no_layer": -0.231}, "r2SCAN": {"vacuum_step_hafnia_less_silica_eV": -0.141, "slab_gap_eV": 3.525, "highest_filled_state_shares": {"O": 0.94, "Si": 0.0, "Hf": 0.05, "Sc": 0.0, "Ca": 0.0}, "lowest_empty_state_shares": {"O": 0.33, "Si": 0.03, "Hf": 0.03, "Sc": 0.56, "Ca": 0.06}, "threshold_shift_V": -0.95, "largest_force_left_eV_per_angstrom": 0.096, "dopants": {"Ca": {"effective_coordination_number": 5.24, "oxygen_bond_angstrom": 2.391, "share_of_its_oxygens_on_Si": 0.55, "share_of_its_oxygens_on_Hf": 0.55}, "Sc": {"effective_coordination_number": 4.56, "oxygen_bond_angstrom": 2.041, "share_of_its_oxygens_on_Si": 0.67, "share_of_its_oxygens_on_Hf": 0.39}}, "Si_O_Si_bridges": 42, "oxygens_on_one_Si": 14, "O_O_bonds": 0}, "structure_from_the_learned_potentials": {"cell_angstrom": [10.5, 10.5, 29.0], "elements": "O O O Si O O Si Si O O O O O O Si O O Si Si O O O Si O O Si Si Si Si O O O Si Si O O O O O O O O O Si O Si O O O O O O Si Si Si O Si O Si O Si O O Si O Si Si O O O O O O O Hf Hf O O O Hf O O O Hf O Hf Hf O O O O Hf O Hf O O Hf O Hf O Hf O O Hf O Hf O O O O O O Hf O O O O Hf Hf Hf O O O O O Hf O Hf O O O Hf Hf Hf O O Hf O Hf O O O O O Sc O Ca O O O Sc Ca Sc Sc O O Ca O Ca O O O", "tags": "010101000100110001111001111100000010100001110011001100111000000011110011212111122111122221111111211112222122122221112211222111121211211221221121111111111111111111", "positions_angstrom": [[1.491, 1.993, 8.983], [1.998, 4.029, 10.476], [9.067, 2.102, 5.477], [6.071, 9.617, 10.938], [9.126, 8.83, 7.634], [5.272, 3.769, 13.016], [10.117, 4.784, 8.358], [3.852, 3.66, 6.646], [1.049, 8.034, 7.701], [5.298, 8.676, 9.927], [8.272, 7.332, 5.634], [5.706, 0.946, 8.204], [7.489, 2.075, 9.972], [0.332, 10.248, 8.918], [5.2, 6.271, 7.26], [8.322, 10.027, 5.439], [3.523, 3.583, 8.206], [0.806, 0.833, 10.057], [6.831, 4.108, 13.474], [3.64, 9.671, 12.344], [7.656, 3.032, 12.543], [2.605, 4.09, 5.734], [10.39, 8.672, 8.637], [2.175, 0.346, 10.809], [0.163, 4.467, 12.396], [0.453, 3.864, 10.964], [8.591, 9.333, 13.758], [0.579, 4.717, 13.962], [1.323, 4.971, 6.108], [8.034, 4.657, 5.831], [4.728, 7.453, 6.254], [4.507, 6.543, 8.708], [7.152, 0.854, 8.955], [3.943, 8.838, 6.55], [2.956, 7.732, 10.529], [4.949, 4.838, 6.556], [10.018, 4.702, 9.939], [9.481, 3.463, 7.654], [6.614, 1.457, 5.758], [8.233, 0.871, 7.736], [0.058, 4.29, 5.368], [7.348, 10.115, 10.028], [3.329, 1.452, 13.041], [4.011, 7.94, 9.344], [1.112, 4.947, 7.736], [1.286, 8.006, 6.089], [10.261, 10.445, 11.316], [3.773, 2.202, 10.477], [4.82, 10.1, 6.124], [6.773, 6.34, 7.522], [1.968, 3.963, 14.216], [10.269, 8.031, 10.134], [9.26, 3.594, 6.037], [5.319, 1.043, 6.614], [2.701, 2.934, 9.464], [1.358, 8.484, 12.368], [3.568, 0.736, 11.574], [9.29, 6.03, 7.719], [9.034, 8.709, 6.01], [0.013, 8.662, 5.36], [8.076, 6.075, 6.638], [2.578, 8.879, 5.7], [1.52, 6.485, 5.611], [8.101, 0.973, 6.113], [6.338, 8.805, 12.273], [2.979, 8.2, 12.108], [10.452, 8.813, 11.571], [3.889, 7.243, 13.028], [3.565, 8.89, 8.129], [4.25, 2.17, 6.218], [5.304, 0.559, 11.333], [7.992, 0.215, 13.076], [6.829, 5.41, 22.933], [4.44, 2.686, 15.715], [4.117, 5.648, 23.033], [4.682, 9.376, 19.258], [0.702, 6.284, 14.294], [9.801, 4.412, 18.122], [7.03, 5.641, 13.024], [4.234, 1.745, 23.072], [8.141, 0.296, 23.075], [1.41, 5.98, 17.181], [6.847, 0.672, 15.9], [9.254, 8.931, 19.032], [8.001, 7.353, 18.7], [6.899, 7.338, 22.247], [1.335, 3.604, 21.464], [5.196, 7.36, 23.466], [10.415, 3.528, 23.052], [0.174, 8.661, 17.562], [9.059, 0.532, 18.489], [1.795, 9.844, 17.792], [9.081, 6.521, 16.175], [8.74, 0.422, 16.408], [8.161, 1.423, 20.772], [7.369, 3.798, 19.8], [9.492, 9.118, 22.868], [1.069, 0.787, 16.627], [2.563, 5.473, 18.679], [2.08, 8.556, 15.729], [5.543, 4.148, 16.776], [7.958, 8.096, 23.64], [8.244, 6.221, 21.102], [9.107, 5.147, 22.627], [5.624, 1.994, 21.64], [0.517, 7.212, 16.043], [2.648, 2.154, 21.991], [4.827, 5.435, 21.218], [8.231, 9.17, 17.146], [2.263, 5.06, 22.47], [2.912, 0.037, 23.232], [8.416, 9.051, 21.158], [6.319, 3.916, 21.485], [7.441, 8.483, 14.581], [3.393, 9.668, 20.856], [2.471, 6.64, 20.174], [10.19, 6.807, 23.113], [4.107, 8.974, 22.702], [4.08, 8.161, 16.266], [7.265, 7.452, 16.693], [4.564, 3.695, 23.547], [5.425, 0.055, 23.193], [7.952, 3.335, 22.531], [5.801, 2.573, 17.931], [10.351, 7.344, 19.785], [9.151, 5.825, 19.394], [6.97, 3.95, 15.1], [9.318, 1.84, 22.409], [3.759, 0.291, 18.181], [0.139, 0.39, 23.02], [6.261, 0.24, 19.44], [8.762, 4.389, 16.393], [6.761, 0.155, 21.567], [7.494, 1.936, 18.934], [1.084, 10.429, 19.507], [2.81, 7.388, 22.928], [1.621, 0.258, 21.499], [5.641, 8.471, 17.615], [1.227, 6.865, 21.721], [5.732, 8.809, 21.299], [0.268, 1.922, 20.908], [10.41, 5.065, 20.992], [0.769, 8.834, 21.836], [4.202, 5.283, 17.582], [5.948, 7.198, 13.458], [9.295, 8.406, 12.622], [5.79, 0.025, 13.835], [5.518, 6.942, 15.47], [4.315, 9.97, 15.488], [7.097, 5.346, 17.27], [3.642, 3.152, 13.969], [5.786, 3.128, 10.896], [5.026, 1.022, 16.751], [8.615, 1.502, 11.661], [8.527, 2.436, 17.1], [9.922, 4.019, 14.862], [0.382, 2.222, 18.486], [9.726, 9.916, 14.812], [1.724, 10.419, 14.507], [3.215, 8.283, 18.121], [10.488, 2.25, 10.916], [1.921, 3.76, 19.472]]}, "structure_after_r2SCAN": {"cell_angstrom": [10.5, 10.5, 29.0], "elements": "O O O Si O O Si Si O O O O O O Si O O Si Si O O O Si O O Si Si Si Si O O O Si Si O O O O O O O O O Si O Si O O O O O O Si Si Si O Si O Si O Si O O Si O Si Si O O O O O O O Hf Hf O O O Hf O O O Hf O Hf Hf O O O O Hf O Hf O O Hf O Hf O Hf O O Hf O Hf O O O O O O Hf O O O O Hf Hf Hf O O O O O Hf O Hf O O O Hf Hf Hf O O Hf O Hf O O O O O Sc O Ca O O O Sc Ca Sc Sc O O Ca O Ca O O O", "tags": "010101000100110001111001111100000010100001110011001100111000000011110011212111122111122221111111211112222122122221112211222111121211211221221121111111111111111111", "positions_angstrom": [[1.491, 1.993, 8.983], [1.994, 4.05, 10.439], [9.067, 2.102, 5.477], [6.048, 9.638, 10.931], [9.126, 8.83, 7.634], [5.298, 3.596, 12.956], [10.117, 4.784, 8.358], [3.852, 3.66, 6.646], [1.049, 8.034, 7.701], [5.323, 8.699, 9.88], [8.272, 7.332, 5.634], [5.706, 0.946, 8.204], [7.496, 2.086, 9.943], [0.301, 10.256, 8.896], [5.2, 6.271, 7.26], [8.322, 10.027, 5.439], [3.523, 3.583, 8.206], [0.817, 0.819, 10.038], [6.823, 4.08, 13.389], [3.599, 9.714, 12.354], [7.712, 3.023, 12.495], [2.605, 4.09, 5.734], [10.39, 8.672, 8.637], [2.211, 0.289, 10.701], [0.219, 4.46, 12.388], [0.463, 3.859, 10.956], [8.594, 9.222, 13.708], [0.659, 4.885, 13.914], [1.323, 4.971, 6.108], [8.034, 4.657, 5.831], [4.728, 7.453, 6.254], [4.507, 6.543, 8.708], [7.152, 0.854, 8.955], [3.943, 8.838, 6.55], [2.989, 7.736, 10.545], [4.949, 4.838, 6.556], [10.006, 4.684, 9.936], [9.481, 3.463, 7.654], [6.614, 1.457, 5.758], [8.233, 0.871, 7.736], [0.058, 4.29, 5.368], [7.35, 10.136, 10.046], [3.103, 1.518, 12.951], [4.024, 7.95, 9.347], [1.112, 4.947, 7.736], [1.286, 8.006, 6.089], [10.288, 10.427, 11.304], [3.767, 2.212, 10.463], [4.82, 10.1, 6.124], [6.773, 6.34, 7.522], [2.149, 4.346, 14.146], [10.285, 8.005, 10.106], [9.26, 3.594, 6.037], [5.319, 1.043, 6.614], [2.696, 2.937, 9.459], [1.339, 8.504, 12.343], [3.53, 0.754, 11.552], [9.29, 6.03, 7.719], [9.034, 8.709, 6.01], [0.013, 8.662, 5.36], [8.076, 6.075, 6.638], [2.578, 8.879, 5.7], [1.52, 6.485, 5.611], [8.101, 0.973, 6.113], [6.302, 8.829, 12.258], [2.965, 8.234, 12.117], [10.436, 8.788, 11.541], [3.844, 7.292, 13.071], [3.565, 8.89, 8.129], [4.25, 2.17, 6.218], [5.275, 0.575, 11.323], [8.1, 0.173, 13.08], [6.727, 5.508, 22.785], [4.464, 2.728, 15.611], [4.015, 5.745, 22.885], [4.584, 9.466, 19.117], [0.562, 6.468, 14.132], [9.86, 4.512, 17.976], [6.886, 5.602, 12.852], [4.131, 1.842, 22.924], [8.039, 0.394, 22.927], [1.433, 6.198, 16.895], [6.966, 0.732, 15.841], [9.11, 8.895, 18.948], [7.807, 7.382, 18.618], [6.796, 7.436, 22.098], [1.233, 3.701, 21.316], [5.093, 7.458, 23.318], [10.312, 3.626, 22.904], [0.127, 8.793, 17.498], [9.002, 0.517, 18.434], [1.733, 9.98, 17.608], [9.033, 6.562, 16.099], [8.908, 0.404, 16.384], [8.051, 1.522, 20.638], [7.379, 3.908, 19.671], [9.389, 9.216, 22.72], [0.739, 0.837, 16.426], [2.409, 5.572, 18.492], [2.039, 8.744, 15.603], [5.512, 4.247, 16.682], [7.855, 8.194, 23.491], [8.142, 6.318, 20.954], [9.005, 5.245, 22.478], [5.522, 2.092, 21.491], [0.393, 7.434, 15.877], [2.545, 2.252, 21.843], [4.725, 5.532, 21.07], [8.202, 9.159, 17.021], [2.161, 5.158, 22.322], [2.81, 0.134, 23.084], [8.314, 9.149, 21.01], [6.217, 4.014, 21.336], [7.394, 8.427, 14.499], [3.301, 9.762, 20.708], [2.326, 6.729, 19.994], [10.088, 6.905, 22.964], [4.004, 9.072, 22.554], [4.018, 8.2, 16.147], [7.197, 7.466, 16.626], [4.462, 3.793, 23.399], [5.323, 0.153, 23.044], [7.85, 3.432, 22.383], [5.816, 2.668, 17.802], [10.18, 7.326, 19.6], [8.924, 5.776, 19.236], [7.012, 4.014, 15.004], [9.216, 1.937, 22.261], [3.715, 0.385, 17.97], [0.037, 0.488, 22.872], [6.178, 0.329, 19.259], [8.807, 4.417, 16.276], [6.659, 0.252, 21.419], [7.48, 1.99, 18.787], [1.168, 10.681, 19.317], [2.708, 7.486, 22.78], [1.518, 0.356, 21.351], [5.557, 8.508, 17.499], [1.124, 6.963, 21.573], [5.629, 8.906, 21.151], [0.154, 2.019, 20.766], [10.262, 5.109, 20.83], [0.666, 8.932, 21.687], [4.143, 5.288, 17.56], [5.904, 7.192, 13.426], [9.227, 8.338, 12.499], [5.922, 0.078, 13.845], [5.459, 6.874, 15.42], [4.419, 9.97, 15.372], [7.126, 5.331, 17.226], [3.606, 3.174, 13.9], [5.795, 3.156, 10.824], [5.103, 1.066, 16.652], [8.627, 1.479, 11.638], [8.624, 2.47, 17.032], [10.105, 4.082, 14.85], [0.323, 2.322, 18.392], [9.784, 9.627, 14.764], [1.616, 10.441, 14.262], [3.122, 8.411, 17.979], [10.513, 2.236, 10.915], [1.828, 3.863, 19.33]]}, "run_times": ["melt and quench of 2 cells with the learned potential PET-MAD, 64 runs (162 atoms): 2,606 to 8,072 s each on 4 vCPUs (AMD EPYC, Intel Xeon).", "r²SCAN relaxation, 128 runs (162 atoms): 84 to 991 s each on 16 vCPUs (AMD EPYC, Intel Xeon).", "HSE06 single point, 4 runs (162 atoms): 425 to 813 s each on 16 vCPUs (AMD EPYC, Intel Xeon)."]}